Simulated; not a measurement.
{"formula": "KAg2F6", "space_group": "P4/mmm", "property": "relaxed structure and formation energy", "method": {"name": "r²SCAN", "program": "dft", "known_error": "On oxides and halides in our tests, it missed measured formation enthalpies by 0.07 eV per atom and volumes by 1% on average. Its competing phases and elements may have used any of our builds. Put on one zero, their energies agreed within 0.13 meV per atom in nine of ten, but about one magnetic run in fifty ended in another state."}, "notes": ["A learned potential took the relaxation's first steps, and DFT finished it. No distortion of lower symmetry was looked for, except any that an order of spins or orbitals brings, so the crystal may be unstable against one.", "The hull is built from a list of measured and predicted phases of these elements, in the same method. Most of those were relaxed by a learned potential and then loosely by DFT, which in a few left the potential's cell as it was.", "In our tests the cohesive energies of 22 transition metals missed by 0.4 eV per atom on average, and a compound carries its elements' errors in proportion.", "The states at the Fermi level are averaged over about 0.1 eV.", "A label such as F1 counts that element's sites, in the structure's order.", "The formation energy is relative to bcc K, fcc Ag and F₂ molecules.", "Our list of phases has no other structure of this formula, so none was compared."], "caution": "Some of these results are doubtful; see the notes after them.", "values": {"formation_energy_eV_per_atom": -1.691, "energy_above_hull_meV_per_atom": 36, "cohesive_energy_eV_per_atom": 3.01, "band_gap_eV": 0.0, "states_at_fermi_level_per_eV_per_atom": 0.29, "unenhanced_sommerfeld_coefficient_mJ_per_K2_per_mol_of_atoms": 0.69, "density_g_per_cm3": 4.15, "volume_Å3_per_atom": 16.4, "magnetic_order": "none", "dimensions_of_bonding": 3, "is_polar": false, "nearest_neighbours_Å": {"Ag–F": 2.05, "K–F": 2.86}, "neighbours": {"K": "12 F (8 at 2.86 and 4 at 2.97 Å) [KF₁₂ cuboctahedron]", "Ag": "6 F (1 at 2.05, 4 at 2.11 and 1 at 2.12 Å) [AgF₆ octahedron, angles 85 to 95°]", "F1": "2 Ag at 2.12 Å (180° apart) and 4 K at 2.97 Å", "F2": "2 Ag at 2.05 Å (180° apart)", "F3": "2 Ag at 2.11 Å (170° apart) and 2 K at 2.86 Å"}, "shortest_distances_of_other_pairs_Å": {"K–Ag": 3.65}, "lowest_mixture_of_other_formulas": [{"formula": "KAgF4", "space_group": "I4/mcm", "share_of_atoms": 0.667, "formation_energy_eV_per_atom": -1.927, "structure_is_from": "the Materials Project"}, {"formula": "AgF2", "space_group": "Pbca", "share_of_atoms": 0.333, "formation_energy_eV_per_atom": -1.328, "structure_is_from": "the Materials Project"}], "energy_above_that_mixture_meV_per_atom": 36}, "structure": {"cell": {"a": 4.206, "c": 8.345}, "sites": [["K", "1a", 0, 0, 0], ["Ag", "2h", 0.5, 0.5, 0.2543], ["F", "1c", 0.5, 0.5, 0], ["F", "1d", 0.5, 0.5, 0.5], ["F", "4i", 0, 0.5, 0.2319]], "relaxed_in": "r²SCAN", "before_relaxation": {"source": "a calculated one from the Alexandria database", "space_group": "P4/mmm", "cell": {"a": 4.278, "c": 8.498}, "sites": [["K", "1a", 0, 0, 0], ["Ag", "2h", 0.5, 0.5, 0.255], ["F", "1c", 0.5, 0.5, 0], ["F", "1d", 0.5, 0.5, 0.5], ["F", "4i", 0, 0.5, 0.2315]]}}, "notes_on_the_results": {"notes": ["Through its 6 F, Ag shares corners with 6 Ag (Ag–F–Ag 170 to 180°). That count leaves out K.", "The relaxed crystal is itself among the listed phases, one from Alexandria.", "No lower state came from starting with parallel or opposed spins. The relaxation ended with a net 0.18 μB in its cell of 9 atoms, which counts as only a trace, so the final run had no spin.", "By the formula's charges, there are holes on its Ag or its anions, which r²SCAN may spread too far. So the real crystal may have moments or a gap, as most other salts with such holes do in our calculations."]}, "run_times": {"relaxation_and_ground_state": ["The learned potential PET-MAD, first guess at the structure, which DFT may not use (9 atoms): 12 s on 4 vCPUs (AMD EPYC).", "r²SCAN single point, 18 runs: from 7 s (9 atoms, 192 k-points, light settings) to 29 s (18 atoms, 96 k-points, spin-polarised, light settings) on 4 vCPUs (Intel Xeon), summing to 5.9 min.", "r²SCAN single point, 2 runs (18 atoms, 96 k-points, spin-polarised, light settings): 10 to 16 s each on 16 vCPUs (Intel Xeon).", "r²SCAN relaxation, 2 runs (9 atoms, 294 k-points, spin-polarised, 4 steps): 10 s each on 16 vCPUs (Intel Xeon).", "r²SCAN single point with band energies (9 atoms, 294 k-points, bands at 158 k-points): 5 s on 16 vCPUs (Intel Xeon).", "Together these used 38 vCPU-minutes."]}}